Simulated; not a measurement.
{"formula": "VS", "space_group": "P-6m2", "property": "magnetocrystalline anisotropy and orbital moments", "method": {"name": "r²SCAN with spin–orbit coupling, in the projected form, by second variation, summed by tetrahedra", "program": "dft", "known_error": "On 20 ferromagnetic metals in our tests, given their measured structures and orders, it had the measured easy direction for 16 and the anisotropy constant within a factor of two for 10, but another order can reverse its sign. r²SCAN has no unique form for spins that can tilt. On 60 random magnets with small cells, in the DFT code but with smearing, older PAW data and coarser k-meshes, the spin–orbit part in its multicollinear form, which we trust less, differed from the projected form's by a median of 21%, and had the other sign for 6. In the projected form, second variation came within 10% of self-consistent runs for 56 of the 58 of those that had both."}, "notes": ["The anisotropy is for 0 K, and includes the dipolar energy. We haven't tested the orbital moments against measurements.", "The remaining notes are on the crystal's structure and ground state.", "Without a U, r²SCAN can turn an insulating sulfide or selenide with moments into a metal, as r²SCAN did GaV₄S₈ in our tests, though most such metals had no gap in HSE06 either."], "caution": "The crystal's structure or ground state is in some doubt; see the notes after the results.", "structure": {"cell": {"a": 3.154, "c": 3.081}, "sites": [["V", "1a", 0, 0, 0], ["S", "1d", "1/3", "2/3", 0.5]], "relaxed_in": "r²SCAN", "starting_structure": "a calculated one from the Open Quantum Materials Database"}, "values": {"anisotropy_constant_MJ_per_m3": 0.03, "anisotropy_energy_meV_per_magnetic_atom": 0.005, "easy_axis": "c", "hard_axis": "[210]", "direction_is_clear_of_the_k_point_error": true, "orbital_moments_μB": {"spins along c": {"V": -0.003}, "spins along b": {"V": -0.003}}}, "ground_state": {"method": "r²SCAN", "program": "dft", "energy_above_hull_meV_per_atom": 312, "magnetic_order": "antiferromagnetic"}, "notes_on_the_results": {"notes": ["In the calculated order, spins are parallel out to 3.08 Å, and opposed in 2/3 of the V–V pairs at 3.15 Å and in 2/3 at 4.41 Å. The real crystal's pattern can be another.", "Spin–orbit coupling is added to the collinear state by second variation. In r²SCAN the spin moments within atomic spheres are V ±0.64 μB.", "The easiest direction is c. Spins along b cost 0.0050 meV per magnetic atom more, and along [210], the hardest, 0.0179. The barrier between the first two is K = 0.0303 MJ/m³, to within about 0.0088 from the k-points and how they are summed. The order has less symmetry than the crystal, and this is for the domain whose spins are reversed by the shortest step along [110] and kept by that along b.", "In meV per magnetic atom, the energy along b less that along c is made of +0.0034 from spin–orbit coupling in second variation with smearing, +0.0008 from removing the smearing and +0.0008 from the dipolar fields between the atoms (without a sample's shape). Half the change in each element's spin–orbit energy is V +0.0036, S −0.0003. That splits what two elements cause together equally between them, and would add up to the first part if second order were exact.", "Orbital moments are means over a site's atoms, projected on orthogonalised (Löwdin) atomic orbitals, in second variation, and positive where parallel to the atom's spin.", "The dipolar part is summed over the spin density of the run without spin–orbit coupling. It leaves out each atom's field on itself, taking an atom to be all the points that lie nearest to it. With touching spheres as the atoms, it would be +0.0006 meV per magnetic atom, in place of +0.0008.", "In its projected form, r²SCAN sees the spin density only along the direction that is being tested, so a tilt of the spins away from that direction has no exchange field.", "The finest k-mesh has 6,144 points. The directions' energies are summed on it by tetrahedra, which have no smearing but converge more slowly with the k-mesh. The density, the spin and orbital moments and the elements' shares have a Gaussian smearing of 0.1 eV. The PAW data and the cutoff, of 429 eV, are the defaults of the DFT code.", "The remaining notes are on the crystal's structure and ground state.", "The crystal lies 312 meV per atom above another structure of this formula, one from the Materials Project in space group P6_3/mmc.", "Another structure of this formula, one from the Materials Project in space group Cmcm, lies 312 meV per atom below the crystal.", "DFT often gives a metal weak moments that the real one lacks, so this one's may not be real.", "In its magnetic order, a distortion strains the crystal by up to 0.6%, which is averaged out in the structure that is given."]}, "run_times": {"this_property": ["r²SCAN single point (4 atoms, 768 k-points, spin-polarised): 16 s on 4 vCPUs (Intel Xeon).", "NumPy and SciPy, dipolar sum over the spin density: 1 s on 4 vCPUs (Intel Xeon).", "r²SCAN single point with force-theorem magnetic anisotropy, continued from the converged state (4 atoms, 768 k-points, 6,144-point k-mesh for the non-self-consistent bands, spin-polarised): 2.5 min on 4 vCPUs (Intel Xeon).", "Together these used 11 vCPU-minutes."]}}